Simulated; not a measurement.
{"formula": "Pd2AuGe4", "space_group": "R-3m", "property": "relaxed structure and formation energy", "method": {"name": "r²SCAN", "program": "dft", "known_error": "On alloys and other crystals with few anions or none in our tests, it missed measured formation enthalpies by 0.05 eV per atom and volumes by 1.5% on average. Its competing phases and elements may have used any of our builds. Put on one zero, their energies agreed within 0.13 meV per atom in nine of ten, but about one magnetic run in fifty ended in another state."}, "notes": ["A learned potential took the relaxation's first steps, and DFT finished it. No distortion of lower symmetry was looked for, except any that an order of spins or orbitals brings, so the crystal may be unstable against one.", "The values with spin–orbit coupling rest on a further run, with no atom moved. All the others leave it out.", "The hull is built from a list of measured and predicted phases of these elements, in the same method. Most of those were relaxed by a learned potential and then loosely by DFT, which in a few left the potential's cell as it was.", "In our tests the cohesive energies of 22 transition metals missed by 0.4 eV per atom on average, and a compound carries its elements' errors in proportion.", "The states at the Fermi level are averaged over about 0.1 eV.", "A label such as Ge1 counts that element's sites, in the structure's order.", "The formation energy is relative to fcc Pd (ferromagnetic in r²SCAN, unlike the real metal; the moments lower that metal by about 10 meV per Pd atom), fcc Au and diamond Ge.", "Our list of phases has no other structure of this formula, so none was compared."], "values": {"formation_energy_eV_per_atom": -0.13, "energy_above_hull_meV_per_atom": 109, "cohesive_energy_eV_per_atom": 4.01, "band_gap_eV": 0.0, "states_at_fermi_level_per_eV_per_atom": 0.34, "unenhanced_sommerfeld_coefficient_mJ_per_K2_per_mol_of_atoms": 0.81, "density_g_per_cm3": 9.14, "volume_Å3_per_atom": 18.17, "magnetic_order": "none", "formation_energy_with_spin_orbit_eV_per_atom": -0.134, "band_gap_with_spin_orbit_eV": 0.0, "states_at_fermi_level_with_spin_orbit_per_eV_per_atom": 0.34, "dimensions_of_bonding": 3, "is_polar": false, "nearest_neighbours_Å": {"Pd–Ge": 2.53, "Au–Ge": 2.73}, "neighbours": {"Pd": "7 Ge (3 at 2.53, 1 at 2.57 and 3 at 2.68 Å) and 1 Au at 2.74 Å", "Au": "6 Ge at 2.73 Å and 2 Pd at 2.74 Å", "Ge1": "4 Pd (3 at 2.53 and 1 at 2.57 Å) and 3 Ge at 2.82 Å", "Ge2": "3 Pd at 2.68 Å and 3 Au at 2.73 Å"}, "lowest_mixture_of_other_formulas": [{"formula": "PdGe", "space_group": "Pnma", "share_of_atoms": 0.571, "formation_energy_eV_per_atom": -0.418, "structure_is_from": "the Materials Project"}, {"formula": "Ge", "share_of_atoms": 0.286}, {"formula": "Au", "share_of_atoms": 0.143}], "energy_above_that_mixture_meV_per_atom": 109}, "structure": {"cell": {"a": 4.033, "c": 27.095}, "sites": [["Pd", "6c", 0, 0, 0.1011], ["Au", "3a", 0, 0, 0], ["Ge", "6c", 0, 0, 0.1959], ["Ge", "6c", 0, 0, 0.3857]], "relaxed_in": "r²SCAN", "before_relaxation": {"source": "a calculated one from the Alexandria database", "space_group": "R-3m", "cell": {"a": 4.08, "c": 27.398}, "sites": [["Pd", "6c", 0, 0, 0.1015], ["Au", "3a", 0, 0, 0], ["Ge", "6c", 0, 0, 0.1965], ["Ge", "6c", 0, 0, 0.3862]]}}, "notes_on_the_results": {"notes": ["No lower state came from starting with parallel spins."]}, "run_times": {"relaxation_and_ground_state": ["The learned potential PET-MAD, first guess at the structure, which DFT may not use (7 atoms): 14 s on 4 vCPUs (AMD EPYC).", "r²SCAN single point, 5 runs (7 atoms): from 9 s (338 k-points, light settings) to 16 s (784 k-points) on 4 vCPUs, summing to 65 s.", "r²SCAN relaxation (7 atoms, 392 k-points, 5 steps): 15 s on 4 vCPUs (AMD EPYC).", "r²SCAN relaxation (7 atoms, 784 k-points, 5 steps): 8 s on 16 vCPUs (AMD EPYC).", "r²SCAN single point with band energies (7 atoms, 432 k-points, bands at 208 k-points): 6 s on 16 vCPUs (AMD EPYC).", "r²SCAN single point with density of states (7 atoms, 196 k-points, 1,568-point k-mesh for the density of states): 14 s on 4 vCPUs (Intel Xeon).", "r²SCAN+SOC single point with density of states (7 atoms, 196 k-points, 1,568-point k-mesh for the density of states): 19 s on 16 vCPUs (AMD EPYC).", "Together these used 16 vCPU-minutes."]}}